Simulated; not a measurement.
{"formula": "Ca2PbTeO6", "space_group": "R3", "property": "band gap", "method": {"name": "HSE06, without phonons or spin–orbit coupling, but for the values that name the coupling", "program": "dft", "known_error": "In our tests on 56 compounds of Tl, Pb or Bi, HSE06 without spin–orbit coupling missed the measured gap by 0.5 eV on average, and was usually too wide."}, "notes": ["The change that spin–orbit coupling makes to the gap is from HSE06 made self-consistent with it.", "In our tests on 16 gaps under 4 eV, HSE06 with the coupling was 0.2 eV narrower than measured on average, and it can be 1 eV narrower in an ionic crystal.", "Coordinates of k are in the reciprocal axes of the conventional cell."], "values": {"band_gap_eV": 3.85, "gap_type": "indirect", "valence_top_at": "zone-boundary point k = (0, 0.5, 1)", "conduction_bottom_at": "zone-boundary point k = (0, 0, 1.5)", "least_direct_gap_eV": 3.97, "least_direct_gap_at": "zone-boundary point k = (0, 0, 1.5)", "band_gap_with_spin_orbit_eV": 3.69, "least_direct_gap_with_spin_orbit_eV": 3.82}, "structure": {"cell": {"a": 5.749, "c": 15.561}, "sites": [["Ca", "3a", 0, 0, 0], ["Ca", "3a", 0, 0, 0.4813], ["Pb", "3a", 0, 0, 0.2169], ["Te", "3a", 0, 0, 0.6884], ["O", "9b", 0.0066, 0.738, 0.6077], ["O", "9b", 0.0128, 0.2924, 0.7516]], "relaxed_in": "r²SCAN", "starting_structure": "a calculated one from the Alexandria database"}, "ground_state": {"method": "r²SCAN", "program": "dft", "energy_above_hull_meV_per_atom": 71, "band_gap_eV": 3.12, "band_gap_with_spin_orbit_eV": 2.98, "magnetic_order": "none"}, "run_times": {"this_property": ["HSE06 single point with band energies, 2 runs (10 atoms): 16 s (3×3×3 k-mesh, bands at 4 k-points) and 30 s (50 k-points, bands at 3 k-points) on 16 vCPUs (Intel Xeon).", "HSE06+SOC single point with band energies (10 atoms, 3×3×3 k-mesh, bands at 4 k-points): 94 s on 16 vCPUs (Intel Xeon).", "Together these used 37 vCPU-minutes."]}}